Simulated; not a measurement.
{"formula": "AmP3O9", "space_group": "C222_1", "property": "magnetic ground state among collinear orders", "method": {"name": "r²SCAN", "program": "dft", "known_error": "On compounds of Ce, Yb and the actinides in our tests, it told rightly whether a magnet has a net moment or is an antiferromagnet in 29 of 41, and gave moments to 30 of 43 that have no magnetic order."}, "notes": ["The moments are spins alone, and a site's is that within a sphere whose radius is about 0.4 of its atom's shortest bond.", "The values with spin–orbit coupling rest on a further run, with no atom moved and the spins started along c. All the others leave it out.", "Nearly all the compounds of Am from which the hull is built are copies of like elements' compounds, so a missing competing phase is likelier than usual.", "A partly filled 5f shell has several states in r²SCAN, and a calculation can end in one that is up to 0.1 eV per atom above the lowest, with another gap and another ranking of the magnetic orders. In our tests against measurement, r²SCAN bound trivalent americium too weakly, by about 0.8 eV for each Am atom, and tetravalent by 0.4. So it can make americium divalent where it really isn't.", "The moments on americium are the spins alone, without the orbital moment. In trivalent americium, the usual kind, the orbital moment cancels the spin, so americium may really have no moment.", "r²SCAN puts the filled 5f levels of americium too high and the empty ones too low, so the real gap may be much wider than r²SCAN's, as it was by 1.5 to 2 eV in our tests of three dioxides.", "With spin–orbit coupling a gap in r²SCAN is usually too narrow, so it needn't be nearer the real one than the gap without."], "caution": "Some of these results are doubtful; see the notes after them.", "structure": {"cell": {"a": 8.554, "b": 11.169, "c": 7.33}, "sites": [["Am", "4a", 0.1253, 0, 0], ["P", "4a", 0.7458, 0, 0], ["P", "8c", 0.0117, 0.3242, 0.5471], ["O", "4b", 0, 0.6247, 0.25], ["O", "8c", 0.0179, 0.1938, 0.959], ["O", "8c", 0.1345, 0.3909, 0.0451], ["O", "8c", 0.1578, 0.3712, 0.4648], ["O", "8c", 0.1577, 0.0211, 0.3318]], "relaxed_in": "r²SCAN", "starting_structure": "a guess, made by putting other elements into another crystal's structure, with its cell estimated from like compounds, by learned potentials and a fit to DFT's volumes"}, "values": {"magnetic_order": "antiferromagnetic", "kind_of_order_is_decided_in_this_method": false, "net_moment_μB_per_formula_unit": 0.0, "site_moments_μB": {"Am": [5.47, -5.47]}, "with_spin_orbit": {"sizes_of_spin_moments_μB": {"Am": 5.28}}, "without_it_on_the_same_k_points": {"sizes_of_spin_moments_μB": {"Am": 5.47}}, "list_of_orders": [{"order": "the ground state's order (spins opposed in all of the Am–Am pairs at 4.25 Å, all at 7.01 Å and none at 7.03 Å)", "energy_meV_per_magnetic_atom": -0.5}, {"order": "spins opposed in all of the Am–Am pairs at 4.25 Å, half at 7.01 Å and half at 7.03 Å", "energy_meV_per_magnetic_atom": -0.5}, {"order": "spins opposed in all of the Am–Am pairs at 4.25 Å, none at 7.01 Å and all at 7.03 Å", "energy_meV_per_magnetic_atom": -0.3}, {"order": "spins opposed in half of the Am–Am pairs at 4.25 Å, half at 7.01 Å and none at 7.03 Å", "energy_meV_per_magnetic_atom": -0.2}, {"order": "parallel spins", "energy_meV_per_magnetic_atom": 0}]}, "ground_state": {"method": "r²SCAN", "program": "dft", "energy_above_hull_meV_per_atom": 0}, "notes_on_the_results": {"notes": ["By their coarse meshes of k-points, the list's energies can be several meV off.", "The lowest orders that were compared lie within 1 meV per magnetic atom of each other, so in this method the crystal would order only below about 10 K, if at all, unless other pairs of spins couple more strongly.", "The magnetic order is undecided, since the lowest states are too close to rank with confidence. One of them has a net moment of 6.0 μB per formula unit, and the values are for another. Spins are opposed in all of the Am–Am pairs at 4.25 Å. The spins form alternating (001) layers, 3.7 Å apart.", "This is the lowest state found from nine collinear starts. The list's distances and energies, per Am, are from rougher runs with fewer k-points, on the structure relaxed from parallel spins. With the full k-points, and relaxed only where that promised a gain, this state lies 0.6 meV per Am below parallel spins. Relaxing this order promised next to no gain, so its structure is the one to which the parallel start relaxed. The list leaves out further states, from −0.1 up."]}}